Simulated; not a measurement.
{"formula": "Rb3CeU2S6", "space_group": "C2/m", "property": "magnetic ground state among collinear orders", "method": {"name": "r²SCAN+rVV10", "program": "dft", "known_error": "On compounds of Ce, Yb and the actinides in our tests, it told rightly whether a magnet has a net moment or is an antiferromagnet in 29 of 41, and gave moments to 30 of 43 that have no magnetic order. Its competing phases and elements may have used any of our builds. Put on one zero, their energies agreed within 0.13 meV per atom in nine of ten, but about one magnetic run in fifty ended in another state."}, "notes": ["The moments are spins alone, and a site's is that within a sphere whose radius is about 0.4 of its atom's shortest bond.", "The values with spin–orbit coupling rest on a further run, with no atom moved and the spins started along c. All the others leave it out. A small change in Ce's spin doesn't show that the coupling matters little.", "r²SCAN leaves the 4f electron of trivalent Ce at the Fermi level, which can make an insulator a metal. A partly filled 4f shell has several states in r²SCAN, and a calculation can end in one that is up to 0.1 eV per atom above the lowest.", "A partly filled 5f shell has several states in r²SCAN, and a calculation can end in one that is up to 0.1 eV per atom above the lowest, with another gap and another ranking of the magnetic orders.", "The moments on uranium are the spins alone, without the orbital moment, which opposes the spin and is usually as large or larger. The real moments on uranium, and their order, may be quite different, or they may vanish.", "r²SCAN puts the filled 5f levels of uranium too high and the empty ones too low, so the real gap may be much wider than r²SCAN's.", "With spin–orbit coupling a gap in r²SCAN+rVV10 is usually too narrow, so it needn't be nearer the real one than the gap without.", "The moment on Ce is the spin alone, without the orbital moment, which opposes the spin and is usually larger."], "caution": "Some of these results are doubtful; see the notes after them.", "structure": {"cell": {"a": 7.243, "b": 12.545, "c": 8.004, "beta": 107.56}, "sites": [["Rb", "2a", 0, 0, 0], ["Rb", "4g", 0, 0.335, 0], ["Ce", "2d", 0, 0.5, 0.5], ["U", "4h", 0, 0.1668, 0.5], ["S", "4i", 0.2277, 0, 0.6984], ["S", "8j", 0.2356, 0.3308, 0.6991]], "relaxed_in": "r²SCAN+rVV10", "starting_structure": "a calculated one from the Alexandria database"}, "values": {"magnetic_order": "ferromagnetic", "kind_of_order_is_decided_in_this_method": false, "net_moment_μB_per_formula_unit": 7.0, "magnetisation_T": 0.24, "site_moments_μB": {"Ce": 1.08, "U": 2.55}, "with_spin_orbit": {"sizes_of_spin_moments_μB": {"Ce": 1.08, "U": 2.41}, "net_spin_moment_μB_per_formula_unit": 6.76}, "without_it_on_the_same_k_points": {"sizes_of_spin_moments_μB": {"Ce": 1.08, "U": 2.55}, "net_spin_moment_μB_per_formula_unit": 7.0}, "list_of_orders_from_another_structure_or_filling": [{"order": "spins opposed in 1/3 of the U–U pairs at 4.19 Å, none of the Ce–Ce pairs at 7.99 Å and half of the Ce–U pairs at 4.19 Å", "energy_meV_per_magnetic_atom": -27}, {"order": "parallel spins with another filling of the orbitals", "energy_meV_per_magnetic_atom": -25}, {"order": "spins opposed in 2/3 of the U–U pairs at 4.19 Å, all of the Ce–Ce pairs at 7.99 Å and 1/3 of the Ce–U pairs at 4.19 Å", "energy_meV_per_magnetic_atom": -23}, {"order": "parallel spins", "energy_meV_per_magnetic_atom": 0}, {"order": "spins opposed in all of the U–U pairs at 4.19 Å, none of the Ce–Ce pairs at 7.99 Å and half of the Ce–U pairs at 4.19 Å", "energy_meV_per_magnetic_atom": 1.1}]}, "ground_state": {"method": "r²SCAN+rVV10", "program": "dft", "energy_above_hull_meV_per_atom": 0}, "notes_on_the_results": {"notes": ["By their coarse meshes of k-points, the list's energies can be several meV off.", "The runs in the list of orders had another structure, spin state or filling of the orbitals than the ground state, so their energies don't measure the coupling of its spins.", "The magnetic order is undecided, since an order that lay near or below parallel spins in rougher runs has no final run on this structure. The values are for the lowest that has one.", "This is the lowest state found from 16 collinear starts. The list's distances and energies, per Ce or U atom, are from rougher runs with fewer k-points, on the structure to which parallel spins first relaxed. With the two compared states relaxed and with the full k-points, the best other state lies 15.5 meV per Ce or U atom higher. The list leaves out further states, from −22 up.", "Parallel spins gain 39 meV per Ce or U atom by a distortion that changes the crystal's symmetry, to which an opposed order led. Much of that gain may come from another filling of the f orbitals, and not from the atoms' moves.", "Another order, which lay 16.8 meV per Ce or U atom below parallel spins in the rougher runs, has no final run on this state's structure. So their lead may be smaller."]}}